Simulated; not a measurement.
{"formula": "C12H8N6", "space_group": "P2_1/c", "property": "spin–orbit splittings at the band edges", "method": {"name": "r²SCAN with spin–orbit coupling", "program": "dft", "known_error": "In our tests on 11 semiconductors with no atom heavier than tellurium, r²SCAN's split-off energies were typically 5% under the measured ones (in Carrier and Wei, arXiv:cond-mat/0403409), while its gaps are usually too narrow, and its spin splittings have had only one test against measurement (Sakano et al., arXiv:1205.3005)."}, "notes": ["The bands, and so the gap, were made self-consistent with spin–orbit coupling, with no atom moved.", "The crystal has an inversion, which with time reversal keeps every level twofold, so no band's spins are split."], "caution": "The crystal's structure or ground state is in some doubt; see the notes after the results.", "values": {"r²SCAN_gap_without_the_coupling_eV": 1.49, "r²SCAN_gap_with_the_coupling_eV": 1.49, "valence_top_at": "Γ", "conduction_bottom_at": "Γ", "valence_spin_splitting_meV": 0, "valence_spin_splitting_coefficient_α_eV_Å": 0, "conduction_spin_splitting_meV": 0, "conduction_spin_splitting_coefficient_α_eV_Å": 0}, "structure": {"cell": {"a": 4.965, "b": 5.267, "c": 18.488, "beta": 92.1}, "sites": [["C", "4e", 0.046, 0.114, 0.3429], ["C", "4e", 0.0808, 0.2241, 0.1009], ["C", "4e", 0.0907, 0.5658, 0.8974], ["C", "4e", 0.1712, 0.5812, 0.2055], ["C", "4e", 0.2893, 0.2071, 0.1529], ["C", "4e", 0.3096, 0.5311, 0.9519], ["H", "4e", 0.055, 0.0776, 0.0602], ["H", "4e", 0.1776, 0.2762, 0.3386], ["H", "4e", 0.2176, 0.7227, 0.2469], ["H", "4e", 0.4243, 0.0447, 0.153], ["N", "4e", 0.3381, 0.1175, 0.704], ["N", "4e", 0.3428, 0.7095, 0.0036], ["N", "4e", 0.4631, 0.1785, 0.4477]], "relaxed_in": "r²SCAN+rVV10", "starting_structure": "a measured one from the Crystallography Open Database"}, "ground_state": {"method": "r²SCAN+rVV10", "program": "dft", "energy_above_hull_meV_per_atom": 327, "magnetic_order": "none"}, "notes_on_the_results": {"notes": ["Without the coupling, neither edge is a threefold level that lies clear of the other bands, so no split-off energy is given.", "The remaining notes are on the crystal's structure and ground state.", "In our tests on crystals of molecules, so narrow a gap in r²SCAN+rVV10 was typically 25 to 40% narrower than HSE06's, which may itself be too narrow."]}, "run_times": {"this_property": ["r²SCAN single point, 2 runs (52 atoms): 11 s (24 k-points) and 11 s (84 k-points) on 16 vCPUs (AMD EPYC).", "r²SCAN single point with band energies, 2 runs (52 atoms, 24 k-points): 6 s (bands at 5 k-points) and 12 s (bands at 50 k-points) on 16 vCPUs (AMD EPYC).", "r²SCAN+SOC single point with band energies (52 atoms, 24 k-points, with a search for the band edges over many further k-points): 17 s on 16 vCPUs (AMD EPYC).", "Together these used 15 vCPU-minutes."]}}